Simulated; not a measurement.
{"formula": "ZrPd4Au7", "space_group": "P-1", "property": "orbital make-up of the electronic states", "method": {"name": "r²SCAN, with Löwdin's projections of the states", "program": "our DFT code", "known_error": "In our tests on 61 crystals, our DFT code and VASP agreed within 0.05 eV on a centre and 1 point on a share nine times in ten, but another choice of orbitals often changes a share by 10 to 60% of itself, and typically moves a centre by 0.1 eV, or by 0.3 for an early metal's d and 0.7 for a metal's p."}, "notes": ["Our DFT code projects the states on free atoms' orbitals, made orthogonal by Löwdin's method, and our own script averages over energy, so counts and shares are approximate.", "A shell's centre is the mean energy of the middle 80% of its filled states, over all its element's atoms, and its marks are the means around their 10% and 90% points. Its count includes its share of the bonds, so a formally empty shell has one too.", "Energies are from the Fermi level, and states are counted down to −12 eV, or −17 for Zr 4d. A shell may have gaps between its marks, so its centre is a mean and needn't be a level. Weight in a distant band can pull a mark far out, and the centre too.", "Densities of states are of both spins, and are converged to about 5%, except beside narrow peaks and in dips. Those at the Fermi level are averaged over about 0.1 eV, so beside a steep edge they take in its tail.", "These states are calculated without spin–orbit coupling, which would split Au 5d."], "caution": "Some of these results are doubtful; see the notes after them.", "values": {"filled_shells": {"Zr 4d": {"electrons_per_atom": 2.8, "centre_eV": -3.55, "lower_mark_eV": -6.4, "upper_mark_eV": -0.5}, "Pd 4d": {"electrons_per_atom": 9.4, "centre_eV": -2.53, "lower_mark_eV": -5.0, "upper_mark_eV": -1.1}, "Au 5d": {"electrons_per_atom": 9.7, "centre_eV": -4.54, "lower_mark_eV": -6.3, "upper_mark_eV": -2.2}}, "states_at_the_fermi_level_per_eV_per_atom": 0.36, "mean_states_per_eV_per_atom_in_ranges_from_the_fermi_level": {"−1.5 to 0 eV": 0.79, "−0.3 to 0 eV": 0.37, "0 to 0.3 eV": 0.35, "0 to 1.5 eV": 0.44}, "shares_at_the_fermi_level_percent": {"Pd 4d": 23, "Zr 4d": 19, "Au 5d": 17, "the rest": 42}, "states_at_the_fermi_level_per_eV_per_atom_of_its_element": {"Zr 4d": 0.82, "Pd 4d": 0.25, "Au 5d": 0.1}}, "structure": {"cell": {"a": 5.79, "b": 6.376, "c": 6.464, "alpha": 95.61, "beta": 116.51, "gamma": 103.4}, "sites": [["Zr", "1a", 0, 0, 0], ["Pd", "2i", 0.2468, 0.3289, 0.8389], ["Pd", "2i", 0.4898, 0.3225, 0.3289], ["Au", "1d", 0.5, 0, 0], ["Au", "2i", 0.0017, 0.338, 0.335], ["Au", "2i", 0.2456, 0.9984, 0.4968], ["Au", "2i", 0.2597, 0.6628, 0.1695]], "relaxed_in": "r²SCAN", "starting_structure": "a calculated one from the Alexandria database"}, "ground_state": {"method": "r²SCAN", "program": "our DFT code", "energy_above_hull_meV_per_atom": 45, "magnetic_order": "none"}, "notes_on_the_results": {"notes": ["Within 1.5 eV of the Fermi level the density of states, per eV and atom and averaged over about 0.1 eV, is highest (1.80) at −1.40 eV. Within 1.5 eV of the Fermi level it is lowest (0.33) at +0.30 eV.", "The rest of the states lies in shells that aren't named, such as most elements' outer s, or in no orbital, as between the atoms. At the Fermi level it is so large that the named shells are a poor description. Most metals' empty p shells aren't projected on, so their neighbours' counts and shares take in part of that weight."]}, "run_times": {"this_property": ["Our DFT code, r²SCAN single point with density of states (12 atoms, 294 k-points, 1,716-point k-mesh for the density of states): 99 s on 16 vCPUs (AMD EPYC)."]}}